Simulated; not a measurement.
{"fragment": "MoOCl4", "formula": "MoOCl4", "covered_by": "Zn*, 16 in the cell, or 14.3 a nm²", "face": "Mo(110)", "about": "Part of a network of reactions for the thermal atomic layer deposition of Mo on itself. The slab was cut from the crystal at rev-vdW-DF2's lattice (a = 3.149 Å), and is 6.7 Å thick, with its lowest 50% of atoms held. In rev-vdW-DF2's tests of this slab with Cl, CO and an adatom, a finer k-mesh than the energies' moved an energy of adsorption by up to 0.03 eV (1.5%), a wider cell (where the site was the same) by 0.02 eV (0.8%), and more held layers by 0.02 eV (0.9%), where the percentages are of those energies' mean size. ", "method": "Plane-wave PAW DFT in our DFT code. rev-vdW-DF2 made the structures and vibrations, from starts that learned potentials proposed, and r²SCAN+rVV10, optB88-vdW and RPBE are single points on those structures. optB88-vdW is close kin to rev-vdW-DF2, so their agreement shows little. RPBE has no dispersion, so it binds large fragments too weakly, to the slab and to each other. A star marks what is adsorbed. Energies are electronic, with no zero-point energy unless they say so. PET-MAD ran with D3 dispersion. The slab is Mo64, with its lowest 32 atoms held, in a cell of 1.12 nm² by 27.5 Å, with a dipole correction. Its k-mesh is 2×2 shifted for structures and 3×3 for energies, which are extrapolated from a Gaussian smearing of 0.2 eV. Each energy had a search for lower electronic states. rev-vdW-DF2's also tested for a magnet, and the other methods have spin only where it found one. In a bond or a structure the slab's atoms are marked (s) and the layer's (l), and z is from the slab's highest atom under the layer alone. Atoms count as bonded within 1.22 times the sum of their covalent radii plus 0.1 Å, and hollows of different stacking aren't told apart. Wavenumbers are with the slab held still, so by the reduced mass the stretch of a bond to one of its atoms is too low, by up to about half where that atom is much the lighter. The layer is held still too, so the stretch of a heavy atom's bond to one of its light atoms can be several times too low. The layer serves as the surface. Its atoms stay near their places in the lowest arrangement found in which all touch the slab, and none of the slab's moves by over about 1.8 Å. Each energy is taken against that layer alone. Whatever the equation names is added to the whole layer. Whether such a layer would form, or last at a process's temperature, isn't tested here.", "the_layer_alone_in_rev-vdW-DF2": {"copies_by_their_bonds": {"Zn to 4 Mo": 16}, "contacts_of_bonding_length_between_copies": {"Zn–Zn": 32}}, "known_errors": ["Against 9 binding energies of H, O and small molecules on Ru, Rh and Ir, derived from measurements, the mean absolute error was 0.33 eV (29% of the mean size) in rev-vdW-DF2, 0.49 (43%) in r²SCAN+rVV10, 0.33 (29%) in optB88-vdW and 0.29 (25%) in RPBE. In rev-vdW-DF2, all of them were too strong. RPBE's error is mostly that of NH₃ and two alkanes, which it binds too weakly or not at all. In rev-vdW-DF2, 7 differences between them of over 0.2 eV (0.61 on average) were 25% off, and 100% had the right sign. So rev-vdW-DF2 missed our pass mark (0.2 eV and 25%, with differences under 50% off and 85% right in sign). Trends between faces are barely tested. No measured case had a halogen, a precursor or a large ligand, or was on Mo or a compound.", "In all 26 whole reactions that were checked against tabulated enthalpies (of metal halides, carbonyls and RuO₄), all four methods put the way from the gaseous precursor to the film too far uphill, by a mean 1.6 to 1.9 eV a molecule (47% to 57% of the mean size). Their spread doesn't show this error, and how it's shared among the steps is unknown.", "That check is of clean faces. Among spectators only two values were checked, water's binding among O on Ru and CO's barrier to burning among O on Rh (with 0.44 of a layer, against the measured 0.5), and the mean absolute error was 0.18 eV (20% of the mean size) in rev-vdW-DF2, 0.33 (37%) in r²SCAN+rVV10, 0.18 (21%) in optB88-vdW and 0.27 (30%) in RPBE. These are too few for a pass.", "A lower arrangement may exist. A fragment that is no step's reactant has seldom had such a start.", "Of 161 random states and tops on covered faces, a search twice as long from another seed found one lower by over 0.1 eV for 29 (18%), by 1.12 eV at most, and only a higher one for 25. It found one for 1 of the 2 that had none.", "In 14 random cases with no spin in the narrower cells, VASP's r²SCAN+rVV10 gave the saddles' heights over their two ends within 0.008 eV of this program's on average (1.0% of their mean size), and 0.04 eV at worst."], "search": "The learned potential PET-MAD relaxed 112 starts, and then 96 changes to the lowest. The starts brought the free molecule down onto the layer, so a lower form may lie behind a barrier. Another learned potential relaxed the lowest again, with more starts. DFT relaxed 4 of the proposed structures.", "reaction": "MoOCl4(g) → MoOCl4*", "its_energy_eV": {"covered": {"rev-vdW-DF2": -2.48, "r²SCAN+rVV10": -3.18, "optB88-vdW": -2.62, "RPBE": -1.0, "range": "2.18 eV, 94% of their mean size (0.70 eV without RPBE)", "signs": "agree"}, "clean": {"rev-vdW-DF2": -6.07, "r²SCAN+rVV10": -6.79, "optB88-vdW": -5.98, "RPBE": -3.88}}, "rise_from_the_clean_face_eV": {"rev-vdW-DF2": 3.59, "r²SCAN+rVV10": 3.61, "optB88-vdW": 3.36, "RPBE": 2.88, "range": "0.73 eV, 22% of their mean size (0.25 eV without RPBE)", "signs": "agree"}, "in_rev-vdW-DF2": {"bonded": "Cl to 1 Zn (×4)", "bonded_on_the_clean_face": "Mo to 4 Mo; Cl to 3 Mo (×2); Cl to 2 Mo; O to 3 Mo", "bonds_to_the_slab_Å": {"Cl2–Zn(l)": [2.47], "Cl3–Zn(l)": [2.47], "Cl4–Zn(l)": [2.46], "Cl5–Zn(l)": [2.46]}, "own_bonds_Å": {"Mo1–Cl2": 2.4, "Mo1–Cl3": 2.41, "Mo1–Cl4": 2.43, "Mo1–Cl5": 2.43, "Mo1–O6": 1.66}, "bader_charge_e": -1.09, "bader_charges_e": {"Mo1": 1.85, "Cl2": -0.56, "Cl3": -0.56, "Cl4": -0.56, "Cl5": -0.56, "O6": -0.68}, "work_function_eV": {"the_layer_alone": 4.59, "with_it": 5.1}, "moment_of_the_cell_μB": 0.24, "wavenumbers_cm-1": "31 36 36 80 110 112 150 156 157 158 167 197 201 249 280 303 327 1028", "structure_Å": "Mo1 0.00 0.00 5.33; Cl2 1.32 1.86 4.56; Cl3 -1.32 -1.86 4.57; Cl4 -1.91 1.35 4.67; Cl5 1.91 -1.35 4.67; O6 0.00 0.00 6.99; Zn(l) 0.95 1.34 2.18; Zn(l) -0.95 -1.34 2.18; Zn(l) -1.85 1.31 2.21; Zn(l) 1.85 -1.31 2.22"}, "notes": ["MoOCl4* is bound differently on the clean face (Mo to 4 Mo; Cl to 3 Mo (×2); Cl to 2 Mo; O to 3 Mo), so the two faces' values are of unlike states."], "doubts": ["Some of these results are doubtful; see the notes after them."], "notes_on_the_results": {"doubts": ["In rev-vdW-DF2 2 of 4 starts of MoOCl4* on the clean face didn't stay as they were. The lowest of those became MoOCl2* + 2 Cl*, 1.17 eV below the given state, which may be short-lived.", "On PET-MAD 63 of 64 starts of MoOCl4* on the clean face broke up, so it may split as it lands. Its state is only the lowest that stayed whole."]}, "run_times": ["a search for a fragment's layers with the learned potential PET-MAD (89 atoms): 1,170 s on 16 vCPUs (AMD EPYC).", "anneals by molecular dynamics, and relaxations with a learned potential, and not DFT (80 atoms): 114 s on one shared H100.", "relaxations with a learned potential, and not DFT, 2 runs (80 to 86 atoms): 1 to 22 s each on one shared H100.", "rev-vdW-DF2 relaxation of a slab in our DFT code, 5 runs (80 to 86 atoms): 41 to 498 s each on 16 vCPUs (AMD EPYC, Intel Xeon).", "rev-vdW-DF2 single point on a slab in our DFT code, with a search for lower electronic states, 4 runs (80 to 86 atoms): 30 to 563 s each on 16 vCPUs (AMD EPYC, Intel Xeon).", "a search for a fragment's poses with the learned potential PET-MAD (86 atoms): 356 s on 16 vCPUs (AMD EPYC).", "r²SCAN+rVV10 single point on a slab in our DFT code, with a search for lower electronic states, 2 runs (80 to 86 atoms): 274 to 742 s each on 16 vCPUs (AMD EPYC, Intel Xeon).", "optB88-vdW single point on a slab in our DFT code, with a search for lower electronic states, 2 runs (80 to 86 atoms): 66 to 321 s each on 16 vCPUs (AMD EPYC).", "RPBE single point on a slab in our DFT code, with a search for lower electronic states, 2 runs (80 to 86 atoms): 69 to 599 s each on 16 vCPUs (AMD EPYC, Intel Xeon).", "rev-vdW-DF2 force constants of an adsorbate by finite differences in our DFT code (86 atoms): 1,272 s on 16 vCPUs (AMD EPYC)."]}